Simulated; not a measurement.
{"formula": "Ca2Au2GaAl3", "space_group": "Cm", "property": "relaxed structure and formation energy", "method": {"name": "r²SCAN", "program": "our DFT code", "known_error": "On alloys and other crystals with few anions or none in our tests, it missed measured formation enthalpies by 0.05 eV per atom and volumes by 1.5% on average. Its competing phases and elements may have used any of our builds. Put on one zero, their energies agreed within 0.13 meV per atom in nine of ten, but about one magnetic run in fifty ended in another state."}, "notes": ["A learned potential took the relaxation's first steps, and DFT finished it. No distortion of lower symmetry was looked for, except any that an order of spins or orbitals brings, so the crystal may be unstable against one.", "The values with spin–orbit coupling rest on a further run, with no atom moved. All the others leave it out. In our tests on six compounds, our DFT code and VASP differed by 0.01 eV per atom on average in the coupling's effect on the formation energy.", "The hull is built from a list of measured and predicted phases of these elements, in the same method. Most of those were relaxed by a learned potential and then loosely by DFT, which in a few left the potential's cell as it was.", "In our tests the cohesive energies of 22 transition metals missed by 0.4 eV per atom on average, and a compound carries its elements' errors in proportion.", "The states at the Fermi level are averaged over about 0.1 eV.", "A label such as Ca1 counts that element's sites, in the structure's order.", "The formation energy is relative to fcc Ca, fcc Au, α-Ga and fcc Al.", "Our list of phases has no other structure of this formula, so none was compared."], "structure": {"cell": {"a": 10.375, "b": 4.388, "c": 6.982, "beta": 90.44}, "sites": [["Ca", "2a", 0, 0, 0], ["Ca", "2a", 0.1504, 0, 0.5071], ["Au", "2a", 0.2841, 0, 0.0027], ["Au", "2a", 0.863, 0, 0.503], ["Ga", "2a", 0.4478, 0, 0.7], ["Al", "2a", 0.4357, 0, 0.3123], ["Al", "2a", 0.7154, 0, 0.1986], ["Al", "2a", 0.7159, 0, 0.8102]], "relaxed_in": "r²SCAN", "before_relaxation": {"source": "a calculated one from the Open Quantum Materials Database", "space_group": "Cm", "cell": {"a": 10.419, "b": 4.428, "c": 7.006, "beta": 90.33}, "sites": [["Ca", "2a", 0, 0, 0], ["Ca", "2a", 0.1527, 0, 0.505], ["Au", "2a", 0.2852, 0, 0.0031], ["Au", "2a", 0.8642, 0, 0.5003], ["Ga", "2a", 0.451, 0, 0.7], ["Al", "2a", 0.4401, 0, 0.3103], ["Al", "2a", 0.7131, 0, 0.1976], ["Al", "2a", 0.7159, 0, 0.8084]]}}, "values": {"formation_energy_eV_per_atom": -0.624, "energy_above_hull_meV_per_atom": 44, "cohesive_energy_eV_per_atom": 3.7, "band_gap_eV": 0.0, "states_at_fermi_level_per_eV_per_atom": 0.28, "unenhanced_sommerfeld_coefficient_mJ_per_K2_per_mol_of_atoms": 0.66, "density_g_per_cm3": 6.53, "volume_Å3_per_atom": 19.86, "magnetic_order": "none", "formation_energy_with_spin_orbit_eV_per_atom": -0.647, "band_gap_with_spin_orbit_eV": 0.0, "states_at_fermi_level_with_spin_orbit_per_eV_per_atom": 0.29, "dimensions_of_bonding": 3, "is_polar": true, "nearest_neighbours_Å": {"Au–Al": 2.61, "Ga–Al": 2.71, "Ca–Au": 2.95}, "neighbours": {"Ca1": "3 Au (1 at 2.95 and 2 at 3.14 Å), 2 Ga at 3.08 Å, 8 Al at 3.17 to 3.42 Å and 2 Ca at 3.79 and 3.86 Å [2 more Au at 3.74 to 3.80 Å]", "Ca2": "3 Au (1 at 2.98 and 2 at 3.11 Å), 7 Al at 3.12 to 3.40 Å, 3 Ga (2 at 3.33 and 1 at 3.36 Å) and 2 Ca at 3.79 and 3.86 Å [2 more Au at 3.72 to 3.79 Å]", "Au1": "5 Al (1 at 2.66, 2 at 2.67 and 2 at 2.68 Å), 1 Ga at 2.72 Å and 3 Ca (1 at 2.95 and 2 at 3.14 Å)", "Au2": "4 Al (1 at 2.61, 1 at 2.64 and 2 at 2.68 Å), 2 Ga at 2.73 Å and 3 Ca (1 at 2.98 and 2 at 3.11 Å)", "Ga": "2 Al at 2.71 and 2.88 Å, 3 Au (1 at 2.72 and 2 at 2.73 Å) and 5 Ca (2 at 3.08, 2 at 3.33 and 1 at 3.36 Å) [2 more Al at 3.35 Å]", "Al1": "3 Au (1 at 2.66 and 2 at 2.68 Å), 1 Ga at 2.71 Å, 3 Al (1 at 3.01 and 2 at 3.26 Å) and 5 Ca (2 at 3.17, 1 at 3.27 and 2 at 3.40 Å)", "Al2": "3 Au (1 at 2.61 and 2 at 2.68 Å), 4 Al (1 at 2.71, 1 at 3.01 and 2 at 3.26 Å) and 5 Ca (2 at 3.15, 1 at 3.27 and 2 at 3.42 Å)", "Al3": "3 Au (1 at 2.64 and 2 at 2.67 Å), 1 Al at 2.71 Å, 1 Ga at 2.88 Å and 5 Ca (2 at 3.12, 1 at 3.22 and 2 at 3.41 Å) [2 more Ga at 3.35 Å]"}, "lowest_mixture_of_other_formulas": [{"formula": "CaAuGaAl2", "space_group": "I4mm", "share_of_atoms": 0.625, "formation_energy_eV_per_atom": -0.617, "structure_is_from": "OQMD"}, {"formula": "CaAuAl", "space_group": "Pnma", "share_of_atoms": 0.375, "formation_energy_eV_per_atom": -0.752, "structure_is_from": "the Materials Project"}], "energy_above_that_mixture_meV_per_atom": 44}, "notes_on_the_results": {"notes": ["No moments survive from a start with parallel spins."]}, "run_times": {"relaxation_and_ground_state": ["The learned potential PET-MAD, first guess at the structure, which DFT may not use (8 atoms): 13 s on 4 vCPUs (AMD EPYC).", "Our DFT code, r²SCAN single point, 3 runs (8 atoms): from 13 s (225 k-points, light settings) to 27 s (225 k-points, spin-polarised, light settings) on 4 vCPUs, summing to 60 s.", "Our DFT code, r²SCAN single point (8 atoms, 576 k-points): 14 s on 16 vCPUs (AMD EPYC).", "Our DFT code, r²SCAN relaxation, 2 runs (8 atoms): 15 s (240 k-points, 5 steps) and 26 s (576 k-points, 6 steps) on 16 vCPUs (AMD EPYC).", "Our DFT code, r²SCAN single point with band energies (8 atoms, 288 k-points, bands at 396 k-points): 15 s on 16 vCPUs (AMD EPYC).", "Our DFT code, r²SCAN single point with density of states (8 atoms, 144 k-points, 1,152-point k-mesh for the density of states): 11 s on 16 vCPUs (AMD EPYC).", "Our DFT code, r²SCAN+SOC single point with density of states (8 atoms, 144 k-points, 1,152-point k-mesh for the density of states): 42 s on 16 vCPUs (AMD EPYC).", "Together these used 38 vCPU-minutes."]}}